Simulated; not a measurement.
{"material": "amorphous Si₅₉La₂₁Al₂₀ oxynitride with 58% N", "family": "silicate glasses and oxynitrides", "design": {"base": "Si", "second": "La", "second_percent": 21, "third": "Al", "third_percent": 20, "fourth": null, "fourth_percent": 0, "nitrogen": 58}, "nominal_atomic_percent": {"Al": 8.36, "La": 8.78, "N": 33.75, "O": 24.44, "Si": 24.67}, "method": "One cell of this glass, which learned potentials quenched from the melt and DFT then relaxed. One cell's values scatter about the glass's. Springs kept the hot anions from pairing. So fast a quench leaves more disorder than a real glass has, and the composition may really crystallise or unmix. VASP then calculated the cells in r²SCAN+rVV10 at one k-point, without spin. A cell counts as relaxed if no force is over 0.15 eV/Å. A learned potential proposes how the ions follow a strain or a field, and directions in which it slides are pinned. That can leave one cell's modulus a fifth too high. The moduli are Voigt's averages, an upper bound. Neighbours are counted within 1.32 times the cation's usual distance to its three nearest anions, and their means are over the cations. The mean bond length averages each kind of bond's median. The formation energy is from the elements' crystals and molecules, whose runs had their own cutoff and k-meshes, with no correction. The electrons' responses are plain r²SCAN's. The spectrum is of independent electrons on a finer mesh, with the empty bands raised by HSE06's shift. Tauc's line is fitted where α is 30,000 to 200,000 per cm, and no gap is given where it ends well below the cells' lowest transitions. The index is at 633 nm, from ε∞ in a finite field, with that spectrum's dispersion.", "check_against_measurements": {"summary": "Against measurements on dense films and bulk glasses of oxides and oxynitrides, this method's mean error, and its root-mean-square error in a change, were: density 1% low and 5% (45 cases); Young's modulus 18% low and 21% (29 cases); index 1% high and 3% (34 cases); dielectric constant κ 3% low and 37% (76 cases); Tauc gap 13% low and 23% (31 cases, and 1 with no value). Over amorphous materials of all sorts, they were 1% high and 2% for 50 bond lengths, and 1% high and 13% for 53 coordination numbers. No formation energy or thermal conductivity was compared.", "properties": {"density": {"bar": "met", "least_change_taken_as_resolved": "12%"}, "Young's modulus": {"bar": "missed, with an error in a change of 21% (23% among films), against a bar of 11% and 64% for predicting no change", "least_change_taken_as_resolved": "26%"}, "refractive index": {"bar": "missed, with an error in a change of 4.1% among films, against a bar of 3.5% and 19% for predicting no change", "least_change_taken_as_resolved": "7%"}, "dielectric constant κ": {"bar": "missed, with an error in a change of 37% (45% among films), against a bar of 15% and 90% for predicting no change", "least_change_taken_as_resolved": "45%"}, "Tauc gap": {"bar": "missed, with an error in a change of 23%, against a bar of 9% and 39% for predicting no change", "least_change_taken_as_resolved": "26%"}, "mean bond length": {"bar": "missed, with an error in a change of 2.7% among films, against a bar of 2% and 22% for predicting no change", "least_change_taken_as_resolved": "4%"}, "mean coordination number": {"bar": "missed, with an error in a change of 13% (15% among films), against a bar of 10% and 69% for predicting no change", "least_change_taken_as_resolved": "17%"}}}, "atoms_in_the_cell": {"Al": 8, "La": 9, "N": 35, "O": 25, "Si": 26}, "density_g_per_cm3": 3.984, "youngs_modulus_gpa": 156.444, "mean_coordination": 4.721, "mean_bond_length_angstrom": 2.016, "formation_energy_ev_per_atom": -2.053, "static_dielectric_constant": 12.965, "refractive_index": 1.998, "tauc_gap_ev": 4.293, "bulk_modulus_gpa": 124.141, "shear_modulus_gpa": 60.639, "electronic_dielectric_constant": 3.875, "hse06_gap_between_levels_at_gamma_ev": 3.754, "failures": [], "structure_from_the_learned_potential": {"cubic_cell_side_angstrom": 10.878, "positions_angstrom": {"Al": [[0.411, 1.689, 7.362], [5.463, 3.395, 5.651], [1.248, 4.295, 8.537], [2.273, 2.903, 0.447], [1.017, 10.453, 5.493], [0.198, 3.959, 5.522], [2.654, 2.365, 6.121], [5.014, 3.749, 2.089]], "La": [[6.623, 8.423, 8.709], [7.682, 10.623, 5.675], [3.998, 0.429, 3.104], [3.808, 8.689, 5.997], [9.542, 3.234, 10.42], [7.647, 0.547, 1.309], [0.758, 9.352, 2.761], [3.458, 7.091, 1.275], [10.437, 6.81, 10.767]], "N": [[5.89, 7.335, 0.356], [8.629, 1.073, 9.789], [1.075, 7.7, 4.803], [3.127, 1.224, 0.623], [4.405, 2.163, 6.421], [3.889, 7.852, 8.507], [10.429, 10.794, 4.431], [7.591, 5.827, 7.606], [3.783, 4.914, 3.092], [7.258, 2.962, 5.802], [4.938, 7.472, 3.613], [3.993, 3.71, 0.242], [1.211, 3.302, 6.976], [1.635, 3.349, 2.095], [1.203, 4.935, 4.33], [2.822, 9.479, 1.696], [10.007, 7.293, 7.028], [9.549, 4.378, 6.421], [5.276, 5.295, 5.585], [8.171, 6.499, 2.014], [5.746, 9.763, 2.066], [8.056, 1.292, 3.775], [10.045, 1.667, 1.959], [10.825, 8.721, 9.471], [4.272, 2.215, 9.111], [2.436, 10.055, 9.716], [7.784, 3.288, 8.536], [4.218, 10.409, 7.64], [9.793, 6.305, 3.797], [7.722, 8.784, 3.805], [9.459, 1.628, 7.126], [6.517, 0.804, 7.876], [2.948, 4.958, 8.705], [7.819, 5.179, 10.504], [8.83, 9.798, 7.752]], "O": [[1.041, 3.283, 10.05], [5.446, 9.961, 4.653], [1.067, 6.923, 2.241], [8.189, 3.957, 3.286], [4.951, 9.63, 10.253], [8.686, 7.514, 9.295], [0.726, 10.615, 0.412], [1.626, 0.924, 6.394], [7.41, 9.566, 0.01], [10.416, 5.185, 8.785], [10.572, 2.761, 4.133], [1.006, 9.275, 6.812], [6.049, 5.049, 1.735], [5.272, 2.006, 1.68], [2.376, 10.165, 4.406], [7.541, 6.313, 4.841], [0.133, 0.471, 8.731], [2.732, 2.715, 4.398], [10.135, 4.406, 1.773], [1.926, 6.816, 10.225], [6.107, 7.797, 6.496], [5.518, 4.795, 8.975], [1.725, 6.794, 7.38], [5.77, 3.083, 3.819], [6.328, 1.853, 10.522]], "Si": [[4.827, 1.166, 7.754], [2.709, 6.667, 8.747], [6.627, 6.286, 6.177], [6.015, 8.871, 3.511], [9.638, 8.431, 8.324], [4.767, 5.895, 4.083], [2.37, 4.025, 3.496], [7.128, 4.832, 8.984], [2.465, 10.558, 0.467], [0.032, 3.03, 2.45], [7.168, 1.702, 9.1], [4.619, 2.02, 0.022], [0.71, 7.708, 6.445], [9.291, 0.412, 8.388], [4.158, 3.968, 9.362], [5.986, 9.007, 0.576], [0.623, 6.442, 3.793], [8.501, 3.086, 6.924], [9.034, 5.195, 2.718], [9.771, 1.232, 3.649], [3.812, 9.482, 8.984], [8.29, 7.227, 3.694], [6.934, 6.061, 0.843], [0.773, 10.108, 9.689], [7.394, 2.817, 4.125], [9.395, 5.732, 7.424]]}}, "structure_relaxed_by_dft": {"cubic_cell_side_angstrom": 10.875, "positions_angstrom": {"Al": [[0.43, 1.696, 7.387], [5.462, 3.386, 5.645], [1.245, 4.293, 8.531], [2.269, 2.888, 0.437], [1.008, 10.469, 5.495], [0.19, 3.956, 5.516], [2.653, 2.36, 6.107], [4.999, 3.755, 2.077]], "La": [[6.608, 8.397, 8.708], [7.646, 10.653, 5.683], [4.0, 0.435, 3.111], [3.778, 8.664, 5.991], [9.539, 3.222, 10.417], [7.623, 0.552, 1.298], [0.771, 9.34, 2.775], [3.455, 7.105, 1.277], [10.406, 6.791, 10.766]], "N": [[5.889, 7.327, 0.347], [8.615, 1.072, 9.796], [1.129, 7.693, 4.815], [3.135, 1.215, 0.618], [4.406, 2.138, 6.402], [3.907, 7.839, 8.524], [10.422, 10.801, 4.423], [7.581, 5.817, 7.602], [3.779, 4.92, 3.08], [7.261, 2.941, 5.797], [4.945, 7.469, 3.622], [3.992, 3.702, 0.239], [1.219, 3.314, 6.963], [1.634, 3.35, 2.083], [1.198, 4.928, 4.322], [2.826, 9.474, 1.701], [10.013, 7.295, 7.017], [9.539, 4.384, 6.413], [5.275, 5.287, 5.584], [8.169, 6.512, 2.016], [5.736, 9.756, 2.067], [8.045, 1.305, 3.75], [10.034, 1.683, 1.938], [10.798, 8.719, 9.483], [4.267, 2.213, 9.1], [2.435, 10.037, 9.718], [7.772, 3.287, 8.537], [4.238, 10.388, 7.642], [9.809, 6.342, 3.794], [7.711, 8.794, 3.82], [9.474, 1.646, 7.161], [6.515, 0.809, 7.864], [2.949, 4.955, 8.695], [7.823, 5.178, 10.512], [8.814, 9.802, 7.748]], "O": [[1.037, 3.264, 10.036], [5.428, 9.963, 4.658], [1.097, 6.924, 2.249], [8.199, 3.984, 3.3], [4.951, 9.629, 10.263], [8.68, 7.492, 9.264], [0.73, 10.612, 0.424], [1.634, 0.923, 6.409], [7.422, 9.55, 0.024], [10.419, 5.176, 8.775], [10.567, 2.759, 4.125], [1.003, 9.285, 6.81], [6.054, 5.047, 1.752], [5.275, 2.014, 1.68], [2.375, 10.185, 4.412], [7.545, 6.322, 4.85], [0.136, 0.461, 8.739], [2.738, 2.711, 4.383], [10.137, 4.422, 1.762], [1.923, 6.806, 10.227], [6.096, 7.792, 6.496], [5.516, 4.794, 8.993], [1.734, 6.81, 7.387], [5.769, 3.1, 3.815], [6.311, 1.837, 10.511]], "Si": [[4.821, 1.154, 7.746], [2.715, 6.662, 8.751], [6.62, 6.276, 6.178], [6.011, 8.875, 3.514], [9.633, 8.435, 8.31], [4.78, 5.886, 4.072], [2.368, 4.028, 3.488], [7.129, 4.832, 8.99], [2.469, 10.552, 0.469], [0.031, 3.036, 2.44], [7.161, 1.701, 9.095], [4.619, 2.015, 0.021], [0.716, 7.714, 6.445], [9.294, 0.407, 8.402], [4.15, 3.962, 9.359], [5.989, 8.997, 0.584], [0.642, 6.447, 3.806], [8.502, 3.086, 6.926], [9.046, 5.22, 2.723], [9.76, 1.233, 3.627], [3.818, 9.474, 8.99], [8.288, 7.24, 3.702], [6.935, 6.061, 0.849], [0.772, 10.091, 9.697], [7.395, 2.831, 4.116], [9.391, 5.738, 7.423]]}}, "run_times": ["melt and quench on the learned potential PET-MAD-S 1.6 (with VASP's single points, to correct its pressure), 6 runs (98 to 103 atoms): 7,233 to 7,783 s each on 4 vCPUs (AMD EPYC).", "r²SCAN+rVV10 relaxation in VASP, 6 runs (98 to 103 atoms): 190 to 671 s each on 16 vCPUs (AMD EPYC, Intel Xeon).", "r²SCAN response to a field in VASP, 4 runs (98 to 103 atoms): 1,289 to 1,540 s each on 16 vCPUs (AMD EPYC, Intel Xeon).", "r²SCAN+rVV10 force constants in VASP, 4 runs (98 to 103 atoms): 494 to 725 s each on 16 vCPUs (AMD EPYC, Intel Xeon).", "r²SCAN+rVV10 elastic constants in VASP, 6 runs (98 to 103 atoms): 824 to 974 s each on 16 vCPUs (AMD EPYC, Intel Xeon).", "HSE06 levels in VASP, 4 runs (98 to 103 atoms): 134 to 246 s each on 16 vCPUs (AMD EPYC, Intel Xeon).", "r²SCAN optical spectrum in VASP, 4 runs (98 to 103 atoms): 504 to 797 s each on 16 vCPUs (AMD EPYC, Intel Xeon).", "r²SCAN response to a field in VASP (again, by damped steps, as the Born charges had missed their sum rule) (98 atoms): 1,672 s on 16 vCPUs (Intel Xeon)."]}